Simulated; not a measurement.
{"formula": "TlScGeSe3", "space_group": "P2_1/m", "property": "spin–orbit splittings at the band edges", "method": {"name": "r²SCAN with spin–orbit coupling", "program": "dft", "known_error": "In our tests on 11 semiconductors with no atom heavier than tellurium, r²SCAN's split-off energies were typically 5% under the measured ones (in Carrier and Wei, arXiv:cond-mat/0403409), while its gaps are usually too narrow, and its spin splittings have had only one test against measurement (Sakano et al., arXiv:1205.3005)."}, "notes": ["The bands, and so the gap, were made self-consistent with spin–orbit coupling, with no atom moved.", "The crystal has an inversion, which with time reversal keeps every level twofold, so no band's spins are split.", "Coordinates of k are in the reciprocal axes of the conventional cell.", "The remaining notes are on the crystal's structure and ground state.", "Without spin–orbit coupling, a narrow gap in r²SCAN+rVV10 of a compound of Sb, Te, Hg or Tl can be too wide as well as too narrow."], "values": {"r²SCAN_gap_without_the_coupling_eV": 1.1, "r²SCAN_gap_with_the_coupling_eV": 1.02, "valence_top_at": "near k = (0.5, 0.09, −0.49)", "conduction_bottom_at": "near k = (0.01, 0.45, −0.5)", "valence_spin_splitting_meV": 0, "valence_spin_splitting_coefficient_α_eV_Å": 0, "conduction_spin_splitting_meV": 0, "conduction_spin_splitting_coefficient_α_eV_Å": 0}, "structure": {"cell": {"a": 8.301, "b": 3.856, "c": 10.505, "beta": 108.2}, "sites": [["Tl", "2e", 0.2315, 0.25, 0.2735], ["Sc", "2e", 0.6336, 0.25, 0.1547], ["Ge", "2e", 0.1335, 0.25, 0.5579], ["Se", "2e", 0.1226, 0.25, 0.7894], ["Se", "2e", 0.6075, 0.25, 0.8952], ["Se", "2e", 0.6526, 0.25, 0.4194]], "relaxed_in": "r²SCAN+rVV10", "starting_structure": "a calculated one from the Open Quantum Materials Database"}, "ground_state": {"method": "r²SCAN+rVV10", "program": "dft", "energy_above_hull_meV_per_atom": 11, "magnetic_order": "none"}, "notes_on_the_results": {"notes": ["Without the coupling, neither edge is a threefold level that lies clear of the other bands, so no split-off energy is given."]}, "run_times": {"this_property": ["r²SCAN single point, 2 runs (12 atoms): 11 s (30 k-points) and 27 s (120 k-points) on 4 vCPUs (Intel Xeon).", "r²SCAN single point with band energies, 2 runs (12 atoms, 30 k-points): 9 s (bands at 70 k-points) and 12 s (bands at 75 k-points) on 16 vCPUs (Intel Xeon).", "r²SCAN single point with band energies, 3 runs (12 atoms, 30 k-points): from 17 s to 21 s (both of those: bands at 25 k-points) on 4 vCPUs (Intel Xeon), summing to 55 s.", "r²SCAN+SOC single point with band energies (12 atoms, 30 k-points, with a search for the band edges over many further k-points): 24 s on 16 vCPUs (Intel Xeon).", "Together these used 18 vCPU-minutes."]}}